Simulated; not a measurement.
{"formula": "MgV5O10", "space_group": "P1", "property": "Bader charges", "method": {"name": "r²SCAN+U (U = 1 eV on V), with Bader's analysis of the density", "program": "our DFT code", "known_error": "In our tests on over 100 crystals, our DFT code's and VASP's mean charges of an element differed by 0.01 e in the median, and by about 0.3 e at most, in perchlorates, where our DFT code's match a calculation with all the electrons."}, "notes": ["Sites are numbered by element in the order of the structure's list, and are given only where an element's atoms differ by 0.05 e or more.", "A Bader charge is not an oxidation state: in a salt it's usually smaller, and in an alloy it also counts how the atoms share the space.", "Our own script averages the atoms' charges, and gives any maximum of the density on a bond between two like atoms of a non-metal or metalloid to those atoms.", "The remaining notes are on the crystal's structure and ground state.", "In our tests on oxides, the gap in r²SCAN with a U missed measured ones by 0.5 eV on average, and was about as often too wide as too narrow.", "r²SCAN+U can choose the wrong magnetic order, or give one to a crystal that really has none."], "structure": {"cell": {"a": 5.267, "b": 5.523, "c": 7.22, "alpha": 78.64, "beta": 69.79, "gamma": 62.59}, "sites": [["Mg", "1a", 0, 0, 0], ["V", "1a", 0.1408, 0.5162, 0.8215], ["V", "1a", 0.4001, 0.0612, 0.2261], ["V", "1a", 0.5473, 0.557, 0.0556], ["V", "1a", 0.7141, 0.5426, 0.6037], ["V", "1a", 0.832, 0.0342, 0.4527], ["O", "1a", 0.0336, 0.2451, 0.4356], ["O", "1a", 0.2005, 0.8476, 0.2256], ["O", "1a", 0.3011, 0.2998, 0.0416], ["O", "1a", 0.3668, 0.7194, 0.8391], ["O", "1a", 0.5135, 0.3274, 0.625], ["O", "1a", 0.6008, 0.816, 0.4351], ["O", "1a", 0.6705, 0.2284, 0.2254], ["O", "1a", 0.7626, 0.771, 0.0335], ["O", "1a", 0.9016, 0.3361, 0.8277], ["O", "1a", 0.9427, 0.7607, 0.6206]], "relaxed_in": "r²SCAN+U (U = 1 eV on V)", "starting_structure": "a calculated one from the Materials Project"}, "values": {"mean_charges_e": {"Mg": 1.76, "V": 2.1, "O": -1.22}, "charges_of_unlike_sites_e": {"V1": 2.02, "V2": 2.16, "V3": 1.94, "V4": 2.18, "V5": 2.18, "O1": -1.13, "O2": -1.3, "O3": -1.12, "O4": -1.32, "O5": -1.15, "O6": -1.12, "O7": -1.34, "O8": -1.32, "O9": -1.33, "O10": -1.11}, "mean_basin_volumes_Å3": {"Mg": 4.8, "V": 7.5, "O": 13.3}}, "ground_state": {"method": "r²SCAN+U", "program": "our DFT code", "energy_above_hull_meV_per_atom": 68, "magnetic_order": "ferromagnetic"}, "run_times": {"this_property": ["Our DFT code, r²SCAN+U single point with Bader charges (16 atoms, 320 k-points, spin-polarised): 2.0 min on 16 vCPUs (Intel Xeon)."]}}